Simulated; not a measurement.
{"material": "amorphous Ta₆₄Ca₁₆Fe₁₁Au₉", "nominal_atomic_percent": {"Au": 9.0, "Ca": 16.0, "Fe": 11.0, "Ta": 64.0}, "how_its_cells_were_made": "The learned potential PET-OMat-S 1.0 cooled 6 melts of about 100 atoms (starting temperature 2800 to 3200 K) at 31 to 35 K/ps, with its pressure corrected to DFT's, to 45% of their starting temperature, and then to 300 K in a few ps. VASP, in r²SCAN at one k-point, with collinear spin from a ferromagnetic start, then relaxed each glass's atoms and volume at 0 K. So fast a quench leaves more disorder than a real glass has, and the composition may really crystallise or unmix.", "caution": "Some of these results are doubtful; see the notes after them.", "cell": "Number 4 of 6. One cell's values scatter about the glass's.", "atoms_in_the_cell": {"Au": 9, "Ca": 16, "Fe": 11, "Ta": 65}, "structure": {"method": "A learned potential's quench, relaxed in r²SCAN by VASP.", "cubic_cell_side_angstrom": 12.697, "positions_angstrom": {"Au": [[0.47, 0.41, 5.0], [6.39, 0.04, 3.84], [6.8, 8.44, 1.57], [8.86, 4.74, 0.05], [8.64, 12.48, 10.62], [0.12, 12.52, 10.84], [0.62, 2.46, 11.99], [10.91, 11.26, 2.01], [5.27, 11.34, 1.59]], "Ca": [[5.93, 0.07, 11.81], [10.64, 1.24, 12.11], [0.89, 9.93, 9.72], [8.29, 2.32, 2.13], [4.99, 1.68, 1.93], [10.77, 10.48, 11.64], [12.69, 0.9, 2.13], [11.57, 12.22, 7.92], [7.74, 2.57, 10.88], [2.63, 12.22, 12.32], [8.14, 11.04, 1.97], [11.5, 4.24, 1.15], [0.74, 10.1, 1.65], [3.0, 12.18, 3.54], [9.61, 7.67, 0.71], [10.11, 0.3, 4.45]], "Fe": [[6.06, 9.9, 6.84], [4.19, 10.72, 10.23], [10.44, 9.11, 8.2], [3.34, 8.57, 10.0], [12.41, 9.45, 7.08], [6.49, 5.0, 11.42], [0.74, 4.68, 8.43], [9.56, 6.53, 8.08], [2.7, 7.1, 2.61], [2.62, 1.03, 6.5], [10.22, 2.19, 6.7]], "Ta": [[3.79, 9.65, 7.81], [6.5, 5.0, 1.35], [4.64, 2.44, 5.06], [1.86, 10.99, 6.45], [8.25, 3.7, 7.92], [10.91, 8.78, 3.39], [2.16, 2.96, 1.33], [2.32, 8.18, 12.42], [3.88, 9.16, 2.21], [6.01, 8.68, 9.29], [0.23, 7.15, 1.73], [5.59, 1.65, 7.81], [3.78, 1.8, 10.14], [4.39, 6.44, 10.8], [1.11, 1.88, 9.27], [2.11, 2.89, 4.52], [3.98, 4.52, 2.56], [4.39, 3.84, 12.4], [5.7, 4.44, 6.75], [8.5, 10.6, 8.59], [12.34, 7.14, 11.72], [1.91, 5.44, 0.15], [0.24, 2.53, 6.89], [8.99, 8.14, 9.97], [12.36, 10.4, 4.88], [0.76, 5.33, 6.02], [3.41, 5.61, 5.17], [5.38, 7.04, 3.49], [12.32, 4.59, 10.6], [9.44, 3.64, 4.77], [6.02, 9.81, 4.34], [9.56, 5.29, 10.14], [5.25, 3.98, 9.42], [9.69, 10.1, 5.67], [8.43, 0.91, 8.04], [6.98, 7.32, 11.64], [6.94, 6.16, 8.77], [7.39, 10.06, 11.24], [5.68, 7.32, 6.25], [3.77, 6.21, 8.09], [3.12, 12.43, 8.6], [1.16, 5.03, 3.13], [1.61, 7.87, 7.1], [8.28, 5.83, 5.91], [8.7, 5.57, 2.93], [0.85, 7.75, 4.4], [7.3, 2.07, 5.6], [10.81, 2.78, 9.06], [8.32, 8.07, 4.12], [2.53, 4.19, 10.27], [4.56, 6.76, 0.77], [3.52, 8.96, 5.02], [12.09, 3.22, 4.47], [4.62, 12.06, 6.17], [8.09, 8.38, 7.09], [10.92, 4.74, 7.03], [6.4, 4.49, 4.11], [5.92, 11.66, 8.77], [1.62, 6.77, 9.93], [7.43, 11.82, 6.17], [3.05, 3.39, 7.43], [4.88, 9.38, 12.17], [11.85, 6.92, 8.8], [11.01, 7.65, 6.07], [11.22, 5.9, 3.99]]}}, "density": {"method": "The volume that VASP's r²SCAN gave after the learned potential's quench.", "known_error": "Against 31 measured amorphous metals it was 3% high on average, and its root-mean-square error in a change was 9%.", "g_per_cm3": 12.0}, "notes_on_the_results": {"caution": ["Some or all of this alloy's cells have partly unmixed, into domains about as wide as a cell. So the values can depend on the cell's size, and needn't be a uniform glass's."]}}